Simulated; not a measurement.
{"formula": "YNiB4", "space_group": "Cmmm", "property": "orbital make-up of the electronic states", "method": {"name": "r²SCAN, with Löwdin's projections of the states", "program": "our DFT code", "known_error": "In our tests on 61 crystals, our DFT code and VASP agreed within 0.05 eV on a centre and 1 point on a share nine times in ten, but another choice of orbitals often changes a share by 10 to 60% of itself, and typically moves a centre by 0.1 eV, or by 0.3 for an early metal's d and 0.7 for a metal's p."}, "notes": ["Our DFT code projects the states on free atoms' orbitals, made orthogonal by Löwdin's method, and our own script averages over energy, so counts and shares are approximate.", "A shell's centre is the mean energy of the middle 80% of its filled states, over all its element's atoms, and its marks are the means around their 10% and 90% points. Its count includes its share of the bonds, so a formally empty shell has one too.", "Energies are from the Fermi level, and states are counted down to −12 eV, or −17 for Y 4d and B 2p. A shell may have gaps between its marks, so its centre is a mean and needn't be a level. Weight in a distant band can pull a mark far out, and the centre too.", "Densities of states are of both spins, and are converged to about 5%, except beside narrow peaks and in dips. Those at the Fermi level are averaged over about 0.1 eV, so beside a steep edge they take in its tail.", "The rest of the states lies in shells that aren't named, such as most elements' outer s, or in no orbital, as between the atoms. Most metals' empty p shells aren't projected on, so their neighbours' counts and shares take in part of that weight.", "The d shell of Y is wide enough to take in part of the neighbours' states, so its weight in the filled states and at the Fermi level can be too high."], "caution": "The crystal's structure or ground state is in some doubt; see the notes after the results.", "values": {"filled_shells": {"Y 4d": {"electrons_per_atom": 2.0, "centre_eV": -4.33, "lower_mark_eV": -9.8, "upper_mark_eV": -0.9}, "Ni 3d": {"electrons_per_atom": 8.6, "centre_eV": -2.82, "lower_mark_eV": -4.7, "upper_mark_eV": -1.1}, "B 2p": {"electrons_per_atom": 2.5, "centre_eV": -4.63, "lower_mark_eV": -9.5, "upper_mark_eV": -1.5}}, "states_at_the_fermi_level_per_eV_per_atom": 0.33, "mean_states_per_eV_per_atom_in_ranges_from_the_fermi_level": {"−1.5 to 0 eV": 0.29, "−0.3 to 0 eV": 0.27, "0 to 0.3 eV": 0.35, "0 to 1.5 eV": 0.24}, "shares_at_the_fermi_level_percent": {"Ni 3d": 41, "B 2p": 37, "Y 4d": 16, "the rest": 5}, "states_at_the_fermi_level_per_eV_per_atom_of_its_element": {"Y 4d": 0.32, "Ni 3d": 0.81, "B 2p": 0.19}}, "structure": {"cell": {"a": 7.27, "b": 9.305, "c": 3.41}, "sites": [["Y", "4i", 0, 0.1996, 0], ["Ni", "4g", 0.3237, 0, 0], ["B", "4h", 0.128, 0, 0.5], ["B", "4j", 0, 0.4085, 0.5], ["B", "8q", 0.2228, 0.3454, 0.5]], "relaxed_in": "r²SCAN", "starting_structure": "a calculated one from the Alexandria database"}, "ground_state": {"method": "r²SCAN", "program": "our DFT code", "energy_above_hull_meV_per_atom": 66, "magnetic_order": "none"}, "notes_on_the_results": {"notes": ["Within 1.5 eV of the Fermi level the density of states, per eV and atom and averaged over about 0.1 eV, is highest (0.43) at −0.80 eV. It stays above half of that from −1.18 to +0.72 eV. Within 1.5 eV of the Fermi level it is lowest (0.11) at +1.30 eV.", "The remaining notes are on the crystal's structure and ground state.", "The crystal lies 66 meV per atom above another structure of this formula, one from the Materials Project in space group I4/mmm."]}, "run_times": {"this_property": ["Our DFT code, r²SCAN single point with density of states (12 atoms, 360 k-points, 2,736-point k-mesh for the density of states): 22 s on 16 vCPUs (Intel Xeon)."]}}